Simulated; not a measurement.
{"property": "energy of a planar fault", "host": "Si", "host_structure": "diamond-cubic", "fault": "coherent twin boundary on (1 1 1)", "condition": "+3% of normal strain", "series": ["The coherent twin boundary on (1 1 1) in diamond-cubic Si, by normal strain"], "definition": "The energy is the excess over the perfect crystal, for each unit of the fault's area. The strain lies along the normal, with the plane's lattice held. Every functional's energy is at r²SCAN's constant normal stress, and counts the work done against that, which is most of the strain's effect, so their agreement on it says little.", "method": "r²SCAN in our DFT code, with plane waves and PAW, in a periodic cell of 44 atoms with no vacuum, and two boundaries in its 71 Å. The stacking defines the structure, so none was searched for. The atoms and the cell relaxed along the normal, keeping the threefold symmetry. The plane waves faded out smoothly about a cutoff of 300 eV, with Gaussian smearing of 0.01 eV, and energies are taken to zero width. It was relaxed on 7×7×1 k-points, and its energy is on 12×12×1. Our DFT code's search for lower electronic states ran on each final structure, and included magnetic ones. HSE06, PBEsol and LDA repeated it as single points on r²SCAN's structures, at 300, 300 and 300 eV. The structures were scaled by 0.998 for PBEsol and 0.992 for LDA, which brings the pure host to that functional's own volume. HSE06 took the coarser mesh, and its energies add r²SCAN's change from that to the finer one. TASK gave band edges alone. As one of a random few per cent, r²SCAN's single points were repeated in VASP 6.6.1, at 520 eV and from our DFT code's moments, on the coarser mesh and with our DFT code's change to the finer one added. There is no spin–orbit coupling, and no vibration or temperature. Neighbours are listed out to 2.88 Å, or to 1.22 times the nearest one's distance if that is more.", "known_errors": "Against measured intrinsic, I2 and single Shockley faults in 20 semiconductors, the median error was 10% (6 mJ/m²) in r²SCAN, 11% in HSE06, 18% in PBEsol and 29% in LDA. r²SCAN missed by a factor of 1.7 to 4.6 in ZnO, where it was low, and in GaN, InN, BeO, ZnS and ZnSe, where it was high. Other stackings' energies weren't checked. Cells half as long again moved 14 faults' energies by 1.2 mJ/m² (0.5%) on average, and at most by 9 (2.5%). The effect of strain or of carriers hasn't been checked against measurements.", "fault_energy_mJ_per_m2": {"r2SCAN": 10.0, "HSE06": 11.2, "PBEsol": 0.9, "LDA": 0.7, "r2SCAN in VASP": 10.6}, "agreement": "A method is within 2 of zero, so the sign is unsure. They span 10.5, or 157% of their mean size.", "band_edges": {"about": "These are one-electron levels of the repeated cell, with no exciton. Each shift is from the perfect crystal's edge, aligned by the atoms' potentials midway between faults, and a narrowing over the gap means that the bands overlap. r²SCAN looked for the edges at the crystal's valleys and along lines of the plane's zone, and the other functionals took its best k-points, which are in the cell's first two reciprocal vectors. A share is a level's within 4 Å of a fault's middle, where 18% of the atoms lie. A level that the fault binds weakly or repels depends on the faults' spacing. A shift away from the gap comes from the repetition, and a lone fault has none. Against 12 measured falls of an exciton's energy at stacking faults, HSE06's narrowing had a median error of 23% (0.03 eV). It was within 15% for six of seven faults in 4H-SiC and 78% too large for the (4,1) fault, and 31 to 52% too small in GaN, ZnO and GaAs. Other boundaries' levels weren't checked. Cells half as long again moved five narrowings by 0.02 eV (14%) on average, and more than doubled 3C-SiC's, which is polar.", "HSE06": {"perfect_gap_eV": 1.081, "narrowing_eV": -0.029, "last_filled_level": {"shift_eV": 0.026, "share_near_a_fault": 0.33, "k_in_the_plane": [0.0, 0.0]}, "first_empty_level": {"shift_eV": 0.055, "share_near_a_fault": 0.13, "k_in_the_plane": [0.425, 0.0]}}, "r2SCAN": {"perfect_gap_eV": 0.71, "narrowing_eV": -0.032, "last_filled_level": {"shift_eV": 0.024, "share_near_a_fault": 0.32, "k_in_the_plane": [0.0, 0.0]}, "first_empty_level": {"shift_eV": 0.056, "share_near_a_fault": 0.13, "k_in_the_plane": [0.425, 0.0]}}, "TASK": {"perfect_gap_eV": 0.961, "narrowing_eV": -0.039, "last_filled_level": {"shift_eV": 0.024, "share_near_a_fault": 0.3, "k_in_the_plane": [0.0, 0.0]}, "first_empty_level": {"shift_eV": 0.063, "share_near_a_fault": 0.11, "k_in_the_plane": [0.417, 0.0]}}, "agreement_on_the_narrowing": "The methods agree on the sign. They span 0.01, or 30% of their mean size."}, "at_the_fault_r2SCAN": {"energy_for_each_cell_of_the_plane_meV": 8.0, "area_of_that_cell_ang2": 12.84, "on_the_coarser_mesh_mJ_per_m2": 10.7, "expansion_along_the_normal_ang": 0.011, "layers_by_cubic_or_hexagonal_stacking": "ccccchcccccccccchccccc", "nearest_inequivalent_atoms": [{"element": "Si", "height_ang": -5.28, "stacking": "cubic", "neighbours_ang": "3 Si at 2.372, 1 Si at 2.408", "bader_charge_e": 0.0}, {"element": "Si", "height_ang": -4.45, "stacking": "cubic", "neighbours_ang": "3 Si at 2.372, 1 Si at 2.405", "bader_charge_e": 0.0}, {"element": "Si", "height_ang": -2.04, "stacking": "cubic", "neighbours_ang": "3 Si at 2.373, 1 Si at 2.405", "bader_charge_e": 0.01}, {"element": "Si", "height_ang": -1.21, "stacking": "hexagonal", "neighbours_ang": "3 Si at 2.373, 1 Si at 2.425", "bader_charge_e": -0.01}]}, "perfect_crystal_r2SCAN": {"space_group": "Fd-3m (227)", "unstrained_cell_to_which_the_indices_refer": {"a_ang": 5.444, "b_ang": 5.444, "c_ang": 5.444, "alpha": 90.0, "beta": 90.0, "gamma": 90.0}, "bulk_modulus_at_fixed_shape_and_sites_GPa": 97, "unstrained_gap_eV": 0.77, "stress_xx_yy_zz_GPa_tension_positive": [1.1, 1.1, 5.8], "atoms": [{"element": "Si", "neighbours_ang": "3 Si at 2.373, 1 Si at 2.408", "bader_charge_e": 0.0}]}, "structure_r2SCAN": {"space_group": "P6_3/mmc (194)", "cell_ang": [[3.85, 0.0, 0.0], [1.925, 3.334, 0.0], [0.0, 0.0, 71.251]], "atoms_ang": ["Si 0.000 0.000 -0.011", "Si 0.000 0.000 2.397", "Si 3.850 2.223 3.227", "Si 3.850 2.223 5.635", "Si 1.925 1.111 6.464", "Si 1.925 1.111 8.872", "Si 0.000 0.000 9.701", "Si 0.000 0.000 12.109", "Si 3.850 2.223 12.938", "Si 3.850 2.223 15.344", "Si 1.925 1.111 16.174", "Si 1.925 1.111 18.600", "Si 3.850 2.223 19.431", "Si 3.850 2.223 21.836", "Si 0.000 0.000 22.665", "Si 0.000 0.000 25.073", "Si 1.925 1.111 25.902", "Si 1.925 1.111 28.310", "Si 3.850 2.223 29.140", "Si 3.850 2.223 31.547", "Si 0.000 0.000 32.377", "Si 0.000 0.000 34.785", "Si 1.925 1.111 35.615", "Si 1.925 1.111 38.022", "Si 3.850 2.223 38.852", "Si 3.850 2.223 41.260", "Si 0.000 0.000 42.089", "Si 0.000 0.000 44.497", "Si 1.925 1.111 45.327", "Si 1.925 1.111 47.734", "Si 3.850 2.223 48.563", "Si 3.850 2.223 50.969", "Si 0.000 0.000 51.800", "Si 0.000 0.000 54.225", "Si 3.850 2.223 55.056", "Si 3.850 2.223 57.461", "Si 1.925 1.111 58.290", "Si 1.925 1.111 60.698", "Si 0.000 0.000 61.527", "Si 0.000 0.000 63.935", "Si 3.850 2.223 64.765", "Si 3.850 2.223 67.173", "Si 1.925 1.111 68.002", "Si 1.925 1.111 70.410"]}, "run_times": ["r²SCAN relaxation of the perfect crystal, in our DFT code (2 atoms): 6 s on 8 vCPUs (AMD EPYC).", "r²SCAN relaxation of a fault, with single points of it and of the perfect crystal, in our DFT code (44 atoms): 175 s on 16 vCPUs (AMD EPYC).", "HSE06 single points on r²SCAN's structures, in our DFT code (44 atoms): 17 s on one H200.", "PBEsol search for the perfect crystal's volume, in our DFT code (2 atoms): 4 s on 8 vCPUs (AMD EPYC).", "PBEsol single points on r²SCAN's structures, in our DFT code (44 atoms): 59 s on 16 vCPUs (AMD EPYC).", "LDA search for the perfect crystal's volume, in our DFT code (2 atoms): 4 s on 8 vCPUs (AMD EPYC).", "LDA single points on r²SCAN's structures, in our DFT code (44 atoms): 49 s on 16 vCPUs (AMD EPYC).", "TASK single points on r²SCAN's structures, in our DFT code (44 atoms): 167 s on 16 vCPUs (AMD EPYC)."]}